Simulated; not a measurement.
{"series": "Monolayers with Ti on the site of a cation beside a vacancy on the site of an anion", "what_changes": "the host", "about": "These values are gathered from the members' own records, and the series may have further members that aren't given here. A pair of members is compared in the methods that have both. The methods disagree on it if two put it in opposite orders, each by more than any stated margin, and it's otherwise too close to tell if one is within that margin. Signs are counted likewise. A percentage is null where the mean size is within the margin. Agreement between methods doesn't show that they're right.", "quantities": [{"quantity": "the neutral defect's formation energy, with every element from its own phase, in eV", "methods_and_checks": ["Plane-wave DFT, of single defects or pairs in free-standing monolayers, in cells of 72 to 252 sites at Γ, with no spin–orbit coupling. Each charge's lowest shape and spin was searched for, and charged cells are corrected to a lone defect. HSE06, r²SCAN+rVV10 and rev-vdW-DF2 are relaxed on their own lattices. The screened hybrid, whose exact exchange follows the sheet's screening, is a single point on HSE06's structure. X_Y is X on a site of Y, v a vacancy, ad an adatom and i an interstitial. The levels missed their lab check, by about 15% of the gap against 12 that were measured on substrates, and ordered those no better than chance. HSE06's type of doping was right in 24 of 26 cases. No formation energy was checked against a measurement."], "members": [{"member": "Ti_Mo–v_S in MoS₂", "HSE06": 2.34, "r²SCAN+rVV10": 2.27, "rev-vdW-DF2": 2.36}, {"member": "Ti_W–v_S in WS₂", "HSE06": 2.54, "r²SCAN+rVV10": 2.41, "rev-vdW-DF2": 2.48}, {"member": "Ti_W–v_Se in WSe₂", "HSE06": 2.1, "r²SCAN+rVV10": 1.9, "rev-vdW-DF2": 1.92}, {"member": "Ti_Mo–v_Se in MoSe₂", "note": "At the charge 0, r²SCAN+rVV10 has another shape or spin than HSE06, and rev-vdW-DF2 starts from that.", "HSE06": 2.17, "r²SCAN+rVV10": 2.1, "rev-vdW-DF2": 2.13}, {"member": "Ti_Mo–v_Te in MoTe₂", "note": "At the charge 0, r²SCAN+rVV10 has another shape or spin than HSE06, and rev-vdW-DF2 starts from that.", "HSE06": 1.51, "r²SCAN+rVV10": 1.49, "rev-vdW-DF2": 1.59}, {"member": "Ti_Hf–v_S in HfS₂", "note": "The defect overlaps its images, so this value depends on the cell's size. In r²SCAN+rVV10 it moves by +0.12 eV from Γ to the zone's boundary. In rev-vdW-DF2 a carrier spreads over the cell, unlike in HSE06.", "HSE06": 4.0, "r²SCAN+rVV10": 4.28, "rev-vdW-DF2": 3.77}, {"member": "Ti_Zr–v_S in ZrS₂", "note": "A carrier spreads over the cell, so this value depends on the cell's size. In r²SCAN+rVV10 it moves by +0.14 eV from Γ to the zone's boundary.", "HSE06": 3.74, "r²SCAN+rVV10": 3.93, "rev-vdW-DF2": 3.36}, {"member": "Ti_Hf–v_Se in HfSe₂", "note": "The defect overlaps its images, so this value depends on the cell's size. In r²SCAN+rVV10 it moves by +0.20 eV from Γ to the zone's boundary. In rev-vdW-DF2 a carrier spreads over the cell, unlike in HSE06.", "HSE06": 3.56, "r²SCAN+rVV10": 3.76, "rev-vdW-DF2": 3.11}, {"member": "Ti_Zr–v_Se in ZrSe₂", "note": "A carrier spreads over the cell, so this value depends on the cell's size. In r²SCAN+rVV10 it moves by +0.26 eV from Γ to the zone's boundary.", "HSE06": 3.33, "r²SCAN+rVV10": 3.44, "rev-vdW-DF2": 2.74}, {"member": "Ti_Pt–v_Se in PtSe₂", "note": "Its reservoir is a metal that HSE06 suits poorly. The defect overlaps its images, so this value depends on the cell's size. In r²SCAN+rVV10 it moves by +0.16 eV from Γ to the zone's boundary.", "HSE06": -0.22, "r²SCAN+rVV10": -0.42, "rev-vdW-DF2": -0.37}], "agreement": {"margin": 0.1, "all methods": {"on_each_member's_sign": {"agree": 10, "disagree": 0}, "on_each_pair's_order": {"agree": 44, "disagree": 0, "too_close_to_tell": 1}}, "r²SCAN+rVV10 against HSE06": {"on_each_member's_sign": {"agree": 10, "disagree": 0}, "on_each_pair's_order": {"agree": 44, "disagree": 0, "too_close_to_tell": 1}, "mean_difference": 0.009, "mean_absolute_difference_as_percent_of_the_mean_size": 5.8, "mean_absolute_difference_in_changes_between_members_as_percent_of_their_mean_size": 14.4}, "rev-vdW-DF2 against HSE06": {"on_each_member's_sign": {"agree": 10, "disagree": 0}, "on_each_pair's_order": {"agree": 44, "disagree": 0, "too_close_to_tell": 1}, "mean_difference": -0.198, "mean_absolute_difference_as_percent_of_the_mean_size": 8.5, "mean_absolute_difference_in_changes_between_members_as_percent_of_their_mean_size": 17.9}}}, {"quantity": "the (+1/0) level, in eV above the middle of each method's own gap", "methods_and_checks": ["Plane-wave DFT, of single defects or pairs in free-standing monolayers, in cells of 72 to 252 sites at Γ, with no spin–orbit coupling. Each charge's lowest shape and spin was searched for, and charged cells are corrected to a lone defect. HSE06, r²SCAN+rVV10 and rev-vdW-DF2 are relaxed on their own lattices. The screened hybrid, whose exact exchange follows the sheet's screening, is a single point on HSE06's structure. X_Y is X on a site of Y, v a vacancy, ad an adatom and i an interstitial. The levels missed their lab check, by about 15% of the gap against 12 that were measured on substrates, and ordered those no better than chance. HSE06's type of doping was right in 24 of 26 cases. No formation energy was checked against a measurement."], "members": [{"member": "Ti_Mo–v_S in MoS₂", "note": "HSE06's gap is 2.22 eV.", "HSE06": -1.13, "screened hybrid": -1.11, "r²SCAN+rVV10": -1.07, "rev-vdW-DF2": -1.05}, {"member": "Ti_W–v_S in WS₂", "note": "HSE06's gap is 2.36 eV. The defect overlaps its images, so this value depends on the cell's size. In r²SCAN+rVV10 it moves by -0.12 eV from Γ to the zone's boundary. At the charge +1, r²SCAN+rVV10 has another shape or spin than HSE06, and rev-vdW-DF2 starts from that.", "HSE06": -1.28, "screened hybrid": -1.24, "r²SCAN+rVV10": -1.18, "rev-vdW-DF2": -1.16}, {"member": "Ti_W–v_Se in WSe₂", "note": "HSE06's gap is 2.08 eV. At the charge +1, r²SCAN+rVV10 has another shape or spin than HSE06, and rev-vdW-DF2 starts from that.", "HSE06": -1.16, "screened hybrid": -1.15, "r²SCAN+rVV10": -1.09}, {"member": "Ti_Mo–v_Se in MoSe₂", "note": "HSE06's gap is 1.98 eV. At the charge 0, r²SCAN+rVV10 has another shape or spin than HSE06, and rev-vdW-DF2 starts from that.", "HSE06": -1.0, "screened hybrid": -0.99, "r²SCAN+rVV10": -0.9, "rev-vdW-DF2": -0.9}, {"member": "Ti_Mo–v_Te in MoTe₂", "note": "HSE06's gap is 1.57 eV. At the charge 0, r²SCAN+rVV10 has another shape or spin than HSE06, and rev-vdW-DF2 starts from that.", "HSE06": -0.51, "screened hybrid": -0.44, "r²SCAN+rVV10": -0.47, "rev-vdW-DF2": -0.49}, {"member": "Ti_Hf–v_S in HfS₂", "note": "HSE06's gap is 2.18 eV. In rev-vdW-DF2 a carrier spreads over the cell, unlike in HSE06.", "HSE06": 0.72, "screened hybrid": 0.64, "r²SCAN+rVV10": 0.53, "rev-vdW-DF2": 0.38}, {"member": "Ti_Zr–v_S in ZrS₂", "note": "HSE06's gap is 2.05 eV. A carrier spreads over the cell, so this is a shallow, band-like level whose depth is mostly set by the cell's size, above all in the screened hybrid. In r²SCAN+rVV10 it moves by +0.05 eV from Γ to the zone's boundary.", "HSE06": 0.8, "screened hybrid": 0.79, "r²SCAN+rVV10": 0.58, "rev-vdW-DF2": 0.38}, {"member": "Ti_Hf–v_Se in HfSe₂", "note": "HSE06's gap is 1.36 eV. In rev-vdW-DF2 a carrier spreads over the cell, unlike in HSE06.", "HSE06": 0.41, "screened hybrid": 0.34, "r²SCAN+rVV10": 0.27, "rev-vdW-DF2": 0.11}, {"member": "Ti_Zr–v_Se in ZrSe₂", "note": "HSE06's gap is 1.21 eV. A carrier spreads over the cell, so this is a shallow, band-like level whose depth is mostly set by the cell's size, above all in the screened hybrid. In r²SCAN+rVV10 it moves by +0.02 eV from Γ to the zone's boundary.", "HSE06": 0.2, "screened hybrid": 0.29, "r²SCAN+rVV10": 0.27, "rev-vdW-DF2": 0.09}, {"member": "Ti_Pt–v_Se in PtSe₂", "note": "HSE06's gap is 1.98 eV.", "HSE06": -0.46, "screened hybrid": -0.4, "r²SCAN+rVV10": -0.41, "rev-vdW-DF2": -0.39}], "agreement": {"margin": 0.1, "all methods": {"on_each_member's_sign": {"agree": 9, "disagree": 0, "too_close_to_tell": 1}, "on_each_pair's_order": {"agree": 40, "disagree": 0, "too_close_to_tell": 5}}, "screened hybrid against HSE06": {"on_each_member's_sign": {"agree": 10, "disagree": 0}, "on_each_pair's_order": {"agree": 40, "disagree": 0, "too_close_to_tell": 5}, "mean_difference": 0.014, "mean_absolute_difference_as_percent_of_the_mean_size": 6.0, "mean_absolute_difference_in_changes_between_members_as_percent_of_their_mean_size": 6.8}, "r²SCAN+rVV10 against HSE06": {"on_each_member's_sign": {"agree": 10, "disagree": 0}, "on_each_pair's_order": {"agree": 40, "disagree": 0, "too_close_to_tell": 5}, "mean_difference": -0.006, "mean_absolute_difference_as_percent_of_the_mean_size": 13.6, "mean_absolute_difference_in_changes_between_members_as_percent_of_their_mean_size": 14.0}, "rev-vdW-DF2 against HSE06": {"on_each_member's_sign": {"agree": 8, "disagree": 0, "too_close_to_tell": 1}, "on_each_pair's_order": {"agree": 33, "disagree": 0, "too_close_to_tell": 3}, "mean_difference": -0.0867, "mean_absolute_difference_as_percent_of_the_mean_size": 24.0, "mean_absolute_difference_in_changes_between_members_as_percent_of_their_mean_size": 25.4}}}, {"quantity": "the (0/-1) level, in eV above the middle of each method's own gap", "methods_and_checks": ["Plane-wave DFT, of single defects or pairs in free-standing monolayers, in cells of 72 to 252 sites at Γ, with no spin–orbit coupling. Each charge's lowest shape and spin was searched for, and charged cells are corrected to a lone defect. HSE06, r²SCAN+rVV10 and rev-vdW-DF2 are relaxed on their own lattices. The screened hybrid, whose exact exchange follows the sheet's screening, is a single point on HSE06's structure. X_Y is X on a site of Y, v a vacancy, ad an adatom and i an interstitial. The levels missed their lab check, by about 15% of the gap against 12 that were measured on substrates, and ordered those no better than chance. HSE06's type of doping was right in 24 of 26 cases. No formation energy was checked against a measurement."], "members": [{"member": "Ti_Mo–v_S in MoS₂", "note": "HSE06's gap is 2.22 eV.", "HSE06": -0.1, "screened hybrid": -0.11, "r²SCAN+rVV10": -0.04, "rev-vdW-DF2": -0.06}, {"member": "Ti_W–v_S in WS₂", "note": "HSE06's gap is 2.36 eV.", "HSE06": -0.31, "screened hybrid": -0.31, "r²SCAN+rVV10": -0.25, "rev-vdW-DF2": -0.26}, {"member": "Ti_W–v_Se in WSe₂", "note": "HSE06's gap is 2.08 eV.", "HSE06": -0.32, "screened hybrid": -0.28, "r²SCAN+rVV10": -0.23, "rev-vdW-DF2": -0.23}, {"member": "Ti_Mo–v_Se in MoSe₂", "note": "HSE06's gap is 1.98 eV. At the charge 0, r²SCAN+rVV10 has another shape or spin than HSE06, and rev-vdW-DF2 starts from that.", "HSE06": -0.18, "screened hybrid": -0.17, "r²SCAN+rVV10": -0.13, "rev-vdW-DF2": -0.16}, {"member": "Ti_Mo–v_Te in MoTe₂", "note": "HSE06's gap is 1.57 eV. At the charge 0, r²SCAN+rVV10 has another shape or spin than HSE06, and rev-vdW-DF2 starts from that. At the charge -1, r²SCAN+rVV10 has another shape or spin than HSE06, and rev-vdW-DF2 starts from that.", "HSE06": 0.01, "screened hybrid": 0.08, "r²SCAN+rVV10": 0.1, "rev-vdW-DF2": 0.05}, {"member": "Ti_Hf–v_S in HfS₂", "note": "No such level was found in or near the gap."}, {"member": "Ti_Zr–v_S in ZrS₂", "note": "No such level was found in or near the gap."}, {"member": "Ti_Hf–v_Se in HfSe₂", "note": "No such level was found in or near the gap."}, {"member": "Ti_Zr–v_Se in ZrSe₂", "note": "No such level was found in or near the gap."}, {"member": "Ti_Pt–v_Se in PtSe₂", "note": "HSE06's gap is 1.98 eV.", "HSE06": 0.77, "screened hybrid": 0.84, "r²SCAN+rVV10": 0.78, "rev-vdW-DF2": 0.8}], "agreement": {"margin": 0.1, "all methods": {"on_each_member's_sign": {"agree": 4, "disagree": 0, "too_close_to_tell": 2}, "on_each_pair's_order": {"agree": 11, "disagree": 0, "too_close_to_tell": 4}}, "screened hybrid against HSE06": {"on_each_member's_sign": {"agree": 4, "disagree": 0, "too_close_to_tell": 2}, "on_each_pair's_order": {"agree": 13, "disagree": 0, "too_close_to_tell": 2}, "mean_difference": 0.03, "mean_absolute_difference_as_percent_of_the_mean_size": 11.8, "mean_absolute_difference_in_changes_between_members_as_percent_of_their_mean_size": 9.9}, "r²SCAN+rVV10 against HSE06": {"on_each_member's_sign": {"agree": 4, "disagree": 0, "too_close_to_tell": 2}, "on_each_pair's_order": {"agree": 12, "disagree": 0, "too_close_to_tell": 3}, "mean_difference": 0.06, "mean_absolute_difference_as_percent_of_the_mean_size": 21.3, "mean_absolute_difference_in_changes_between_members_as_percent_of_their_mean_size": 8.0}, "rev-vdW-DF2 against HSE06": {"on_each_member's_sign": {"agree": 4, "disagree": 0, "too_close_to_tell": 2}, "on_each_pair's_order": {"agree": 11, "disagree": 0, "too_close_to_tell": 4}, "mean_difference": 0.045, "mean_absolute_difference_as_percent_of_the_mean_size": 16.0, "mean_absolute_difference_in_changes_between_members_as_percent_of_their_mean_size": 6.3}}}]}